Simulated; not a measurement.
{"step": "Co(iPr-amd)2* + O* → Co(CH3CH(CH2)NC(CH3)NCH(CH3)CH3)(iPr-amd)* + OH*", "abbreviations": {"iPr-amd": "N,N'-diisopropylacetamidinate, C8H17N2"}, "face": "Co(0001)", "about": "Part of a network of reactions for the thermal atomic layer deposition of Co on itself. The slab was cut from the crystal at rev-vdW-DF2's lattice (a = 2.478, c = 4.003 Å), and is 6.0 Å thick, with its lowest 50% of atoms held. It's a magnet in rev-vdW-DF2, with up to 1.7 μB on an atom, and the learned potentials that proposed its structures take no spin. In rev-vdW-DF2's tests of this slab with Cl, CO and an adatom, a finer k-mesh than the energies' moved an energy of adsorption by up to 0.02 eV (1.2%), a wider cell (where the site was the same) by 0.01 eV (0.7%), and more held layers by 0.02 eV (0.9%), where the percentages are of those energies' mean size. r²SCAN+rVV10 makes the clean slab a stronger magnet than rev-vdW-DF2 does (1.80 μB an atom against 1.67), and can stand apart on it: counted from CH₄ and H₂, it puts a C atom 0.67 eV higher, against at most 0.13 on the pure metals without spin.", "method": "Plane-wave PAW DFT in our DFT code. rev-vdW-DF2 made the structures and vibrations, from starts that learned potentials proposed, and r²SCAN+rVV10, optB88-vdW and RPBE are single points on those structures. optB88-vdW is close kin to rev-vdW-DF2, so their agreement shows little, and RPBE has no dispersion, so it binds large fragments too weakly. A star marks what is adsorbed. Each fragment is alone in its cell on a clean face, where a film that grows is crowded and rough. Energies are electronic, with no zero-point energy unless they say so. The slab is Co100, with its lowest 50 atoms held, in a cell of 1.33 nm² by 25 Å, with a dipole correction. Its k-mesh is 2×2 shifted for structures and 2×2 shifted for energies, which are extrapolated from a Gaussian smearing of 0.2 eV. Each energy had a search for lower electronic states. rev-vdW-DF2's also tested for a magnet, and the other methods have spin only where it found one. Wavenumbers are with the slab held still, so by the reduced mass the stretch of a bond to one of its atoms is too low, by up to about half where that atom is much the lighter. Reactants and products are each at their lowest found, and apart, from runs that aren't among those timed here. For a metal complex that any cycle doses, a whole silane, H2, O2, O3 and N2O, that is only among the forms in which it lands from the gas. Atoms count as bonded within 1.22 times the sum of their covalent radii plus 0.1 Å, and hollows of different stacking aren't told apart.", "search": "The learned potential PET-MAD began 18 scans and 40 guesses with the bonds half made, and refined the lowest, which it also tried at 24 other places. Another learned potential climbed from 32 copies of the lowest tops. A second search began from a low pose of Co(iPr-amd)2* that DFT had relaxed. DFT tried 5 of the lowest paths, and a lower one may exist. Moves between sites and conformers are taken to be faster than the step. One calculator jumped between all these structures, which is the likely cause of any warning on its trajectory's energy.", "known_errors": ["Against 15 barriers of small molecules on Ru, Rh, Ir and NiAl, derived from measurements (three are those of functionals that match molecular beams, one of them RPBE), the mean absolute error was 0.41 eV (46% of the mean size) in rev-vdW-DF2, 0.50 (55%) in r²SCAN+rVV10, 0.35 (39%) in optB88-vdW and 0.16 (18%) in RPBE. On average rev-vdW-DF2 put the 7 from the gas 0.56 eV (77%) too low, the 5 splittings on the surface 0.29 eV (31%) too low and the 3 recombinations 0.28 eV (22%) too high. In rev-vdW-DF2, 29 differences between them of over 0.2 eV (0.87 on average) were 58% off, and 86% had the right sign. So rev-vdW-DF2 missed our pass mark (0.2 eV and 25%, with differences under 50% off and 85% right in sign). RPBE met it. Trends between faces are barely tested. No measured case had a halogen, a precursor or a large ligand, or was on Mo or a silicide.", "In all 26 whole reactions that were checked against tabulated enthalpies (of metal halides, carbonyls and RuO₄), all four methods put the way from the gaseous precursor to the film too far uphill, by a mean 1.6 to 1.9 eV a molecule (47% to 57% of the mean size). Their spread doesn't show this error, and how it's shared among the steps is unknown.", "A random 162 steps were searched again on PET-MAD alone, about three times as hard and from another seed. In rev-vdW-DF2 its top was over 0.1 eV lower (about 14% of a typical barrier) in 24, and that much higher in 11. Only 10 of the lower ones were converged saddles that lead to the products, and those were at most 0.5 eV lower.", "As a test of the program alone, VASP made r²SCAN+rVV10 single points on the same structures for 1099 steps of smaller fragments without spin. Its barriers differed from our DFT code's by a mean 0.004 eV (0.6% of their mean size), and by at most 0.03."], "outcome": "The top is a saddle that was converged on DFT's forces, with a negative curvature along its mode. DFT relaxations from its two sides gave the structures before and after it. Those could stop at 0.05 eV/Å, so either may be a shelf and no true minimum.", "top_above_the_reactants_eV": {"rev-vdW-DF2": 1.09, "r²SCAN+rVV10": 0.92, "optB88-vdW": 1.19, "RPBE": 1.31, "range": "0.39 eV, 35% of their mean size (0.27 eV without RPBE)"}, "reaction_energy_eV": {"rev-vdW-DF2": -0.62, "r²SCAN+rVV10": -0.81, "optB88-vdW": -0.47, "RPBE": -0.13, "range": "0.68 eV, 134% of their mean size (0.34 eV without RPBE)", "signs": "agree"}, "rates": {"about": "By transition-state theory, at kT/h over the highest in free energy of the top and the two sides, with no tunnelling, diffusion or count of equivalent paths. Where two fragments meet, a constant is per site, and is to be multiplied by both coverages. The adsorbate's atoms vibrate harmonically on a rigid slab, with imaginary modes and those under 50 cm⁻¹ raised to that, which understates the entropy of what is loosely bound.", "°C": [200, 300, 400], "forward": {"rev-vdW-DF2_zero_point_change_to_the_top_eV": -0.15, "rev-vdW-DF2_prefactor_over_the_top_at_300_°C_per_s": "4.0e+12", "log10_rate_constant_per_s": {"rev-vdW-DF2": [2.6, 4.4, 5.6], "r²SCAN+rVV10": [4.4, 5.9, 6.9], "optB88-vdW": [1.6, 3.5, 4.9], "RPBE": [0.2, 2.4, 4.0], "range": [4.2, 3.5, 2.9], "range_without_RPBE": [2.8, 2.4, 2.0]}}, "backward": {"rev-vdW-DF2_zero_point_change_to_the_top_eV": -0.1, "rev-vdW-DF2_prefactor_over_the_top_at_300_°C_per_s": "2.4e+13", "log10_rate_constant_per_s": {"rev-vdW-DF2": [-3.9, -0.8, 1.3], "r²SCAN+rVV10": [-4.0, -1.0, 1.2], "optB88-vdW": [-3.3, -0.4, 1.7], "RPBE": [-1.0, 1.5, 3.3], "range": [3.0, 2.5, 2.1], "range_without_RPBE": [0.7, 0.6, 0.5]}}}, "in_rev-vdW-DF2": {"apart": {"Co(iPr-amd)2*": "Co to 3 Co; N to 1 Co (×3)", "O*": "O to 3 Co", "Co(CH3CH(CH2)NC(CH3)NCH(CH3)CH3)(iPr-amd)*": "Co to 4 Co; C to 2 Co; H to 1 Co; N to 1 Co (×4)", "OH*": "O to 3 Co"}, "along_the_path": {"before": {"eV_against_the_top_on_the_structures_mesh": -1.04, "parting_C14–H16_Å": 1.1, "forming_H16–O56_Å": 2.31, "bonded": "Co to 3 Co; N to 1 Co (×3); O to 3 Co"}, "top": {"eV_against_the_top_on_the_structures_mesh": 0.0, "parting_C14–H16_Å": 1.42, "forming_H16–O56_Å": 1.23, "bonded": "Co to 3 Co; N to 1 Co (×3); C to 1 Co; H to 1 Co; O to 2 Co"}, "after": {"eV_against_the_top_on_the_structures_mesh": -0.91, "parting_C14–H16_Å": 3.84, "forming_H16–O56_Å": 0.97, "bonded": "Co to 4 Co; N to 1 Co (×3); C to 2 Co; O to 3 Co"}}, "at_the_top": {"bonds_to_the_slab_Å": {"Co1–Co(s)": [2.24, 2.4, 2.62], "N7–Co(s)": [2.04], "C14–Co(s)": [2.28], "H16–Co(s)": [1.8], "N18–Co(s)": [2.02], "N34–Co(s)": [2.02], "O56–Co(s)": [1.89, 1.89]}, "own_bonds_Å": {"C2–C6": 1.51, "C6–N7": 1.32, "N7–C8": 1.48, "C8–C10": 1.53, "C8–C14": 1.52, "Co1–N18": 2.07, "C6–N18": 1.39, "N18–C19": 1.51, "C19–C21": 1.52, "C19–C25": 1.53, "C29–C33": 1.51, "Co1–N34": 2.06, "C33–N34": 1.41, "N34–C35": 1.5, "C35–C37": 1.53, "C35–C41": 1.53, "C33–N45": 1.29, "N45–C46": 1.47, "C46–C48": 1.53, "C46–C52": 1.53, "H16–O56": 1.23}, "bader_charge_e": -1.39, "bader_charges_e": {"Co1": 0.57, "C2": 0.01, "C6": 0.93, "N7": -1.1, "C8": 0.35, "C10": 0.01, "C14": -0.29, "N18": -1.06, "C19": 0.28, "C21": 0.02, "C25": 0.0, "C29": -0.01, "C33": 0.96, "N34": -1.05, "C35": 0.33, "C37": 0.01, "C41": 0.01, "N45": -1.13, "C46": 0.35, "C48": 0.03, "C52": 0.01, "O56": -1.02}, "work_function_eV": {"clean": 5.22, "with_it": 3.44}, "d_band_centre_of_the_bonded_atoms_when_clean_eV": -1.39, "moment_of_the_cell_μB": {"clean": 165.6, "with_it": 167.28}, "largest_move_of_a_slab_atom_Å": 0.22, "wavenumbers_cm-1": "1317i 34 50 58 68 73 83 92 94 99 108 115 122 133 136 141 152 161 176 188 188 195 201 206 216 218 224 228 231 240 245 247 266 281 293 307 319 321 330 352 368 383 390 409 417 435 437 455 463 495 525 534 539 570 575 605 649 655 684 760 763 792 814 859 868 888 897 901 912 913 920 929 933 936 950 952 968 999 1000 1007 1015 1050 1091 1101 1105 1108 1113 1119 1125 1137 1142 1148 1154 1180 1210 1226 1257 1275 1284 1309 1311 1316 1328 1330 1334 1334 1340 1341 1345 1347 1353 1357 1360 1368 1402 1408 1410 1412 1418 1420 1421 1425 1426 1430 1433 1435 1437 1441 1448 1449 1451 1454 1472 1555 1570 2600 2690 2771 2866 2876 2888 2908 2912 2916 2925 2930 2933 2935 2947 2965 2970 2971 2975 2983 2985 2987 2993 3001 3003 3005 3008 3014 3016 3028 3040 3047 3059 3096", "structure_Å": "Co1 0.00 0.00 1.88; C2 -1.35 2.11 4.40; H3 -0.32 2.02 4.76; H4 -1.92 1.27 4.82; H5 -1.79 3.04 4.80; C6 -1.39 2.07 2.88; N7 -2.52 2.05 2.21; C8 -3.78 2.05 2.99; H9 -3.60 1.55 3.96; C10 -4.22 3.48 3.28; H11 -5.18 3.49 3.83; H12 -3.47 4.03 3.87; H13 -4.37 4.04 2.34; C14 -4.85 1.24 2.26; H15 -4.44 0.24 2.02; H16 -5.84 2.12 1.75; H17 -5.66 0.99 2.97; N18 -0.18 2.04 2.20; C19 0.90 2.95 2.73; H20 1.49 3.19 1.80; C21 1.94 2.32 3.65; H22 2.19 1.32 3.29; H23 1.61 2.26 4.69; H24 2.86 2.93 3.62; C25 0.39 4.30 3.25; H26 -0.45 4.67 2.64; H27 1.20 5.04 3.17; H28 0.08 4.25 4.31; C29 1.03 -3.72 3.30; H30 2.08 -3.90 3.03; H31 0.42 -4.41 2.71; H32 0.91 -3.96 4.37; C33 0.65 -2.29 3.00; N34 -0.48 -1.98 2.20; C35 -1.80 -2.33 2.80; H36 -2.54 -2.11 1.99; C37 -2.02 -3.78 3.21; H38 -1.48 -4.04 4.14; H39 -3.10 -3.93 3.40; H40 -1.73 -4.49 2.42; C41 -2.15 -1.38 3.94; H42 -2.17 -0.35 3.57; H43 -1.41 -1.45 4.76; H44 -3.14 -1.62 4.35; N45 1.32 -1.24 3.37; C46 2.52 -1.41 4.20; H47 2.68 -2.49 4.41; C48 2.30 -0.74 5.56; H49 2.17 0.35 5.45; H50 3.17 -0.92 6.21; H51 1.41 -1.15 6.05; C52 3.78 -0.92 3.49; H53 3.93 -1.48 2.54; H54 4.67 -1.10 4.12; H55 3.74 0.15 3.24; O56 -6.73 2.87 1.37; Co(s) 1.14 -0.17 -0.04; Co(s) -0.19 1.97 0.18; Co(s) -1.48 -0.18 0.00; Co(s) -2.66 2.01 0.18; Co(s) -5.14 1.92 0.11; Co(s) -0.20 -2.30 0.22; Co(s) -7.71 1.96 0.04; Co(s) -6.40 4.19 0.06"}}, "notes": ["Whatever has over nine atoms other than H is in a wider cell than the rest. Each energy is taken against its own cell's clean slab."], "doubts": ["Some of these results are doubtful; see the notes after them."], "notes_on_the_results": {"doubts": ["Co(CH3CH(CH2)NC(CH3)NCH(CH3)CH3)(iPr-amd)* changes the cell's moment by +0.5 μB in rev-vdW-DF2, but by +2.9 in r²SCAN+rVV10, so their magnetic states may differ.", "The top changes the cell's moment by +1.7 μB in rev-vdW-DF2, but by +3.9 in r²SCAN+rVV10, so their magnetic states may differ."]}, "run_times": ["a search for a fragment's poses with the learned potential PET-MAD (155 atoms): 2,912 s on 16 vCPUs (AMD EPYC).", "a search for a step's saddles with the learned potential PET-MAD, 2 runs (156 atoms): 3,846 to 4,963 s each on 16 vCPUs (AMD EPYC).", "rev-vdW-DF2 search for a saddle and its ends in our DFT code, with the learned potential PET-MAD choosing the steps, 3 runs (156 atoms): 4,034 to 6,839 s each on 16 vCPUs (AMD EPYC, Intel Xeon).", "rev-vdW-DF2 relaxation of a slab in our DFT code (100 atoms): 225 s on 16 vCPUs (AMD EPYC).", "rev-vdW-DF2 single point on a slab in our DFT code, with a search for lower electronic states, 3 runs (100 to 156 atoms): 552 to 1,183 s each on 16 vCPUs (Intel Xeon).", "r²SCAN+rVV10 single point on a slab in our DFT code, with a search for lower electronic states, 2 runs (100 to 156 atoms): 836 to 2,148 s each on 16 vCPUs (Intel Xeon).", "optB88-vdW single point on a slab in our DFT code, with a search for lower electronic states, 2 runs (100 to 156 atoms): 289 to 521 s each on 16 vCPUs (AMD EPYC, Intel Xeon).", "RPBE single point on a slab in our DFT code, with a search for lower electronic states, 2 runs (100 to 156 atoms): 297 to 604 s each on 16 vCPUs (AMD EPYC, Intel Xeon).", "searches for saddles and their ends with a learned potential, and not DFT (156 atoms): 26 s on one shared H100.", "rev-vdW-DF2 force constants of an adsorbate by finite differences in our DFT code, 10 runs (156 atoms): 1,979 to 4,709 s each on 16 vCPUs (AMD EPYC, Intel Xeon)."]}